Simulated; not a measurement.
{"formula": "Y5Ir3", "space_group": "P6_3/mcm", "property": "Bader charges", "method": {"name": "r²SCAN, with Bader's analysis of the density", "program": "our DFT code", "known_error": "In our tests on over 100 crystals, our DFT code's and VASP's mean charges of an element differed by 0.01 e in the median, and by about 0.3 e at most, in perchlorates, where our DFT code's match a calculation with all the electrons."}, "notes": ["A Bader charge is not an oxidation state: in a salt it's usually smaller, and in an alloy it also counts how the atoms share the space.", "Our own script averages the atoms' charges, and gives any maximum of the density on a bond between two like atoms of a non-metal or metalloid to those atoms.", "Electrons between the atoms, as in an electride, count as an atom's unless the density has a maximum there.", "The values leave out spin–orbit coupling.", "The remaining notes are on the crystal's structure and ground state.", "A real form can lie above another if it is made at high pressure or temperature. DFT can also misrank two forms, as r²SCAN puts rutile above anatase, and hcp Co above bcc."], "values": {"mean_charges_e": {"Y": 1.52, "Ir": -2.53}, "mean_basin_volumes_Å3": {"Y": 16.8, "Ir": 34.4}}, "structure": {"cell": {"a": 8.307, "c": 6.257}, "sites": [["Y", "4d", "1/3", "2/3", 0], ["Y", "6g", 0.2625, 0, 0.25], ["Ir", "6g", 0.6117, 0, 0.25]], "relaxed_in": "r²SCAN", "starting_structure": "a calculated one from the Materials Project"}, "ground_state": {"method": "r²SCAN", "program": "our DFT code", "energy_above_hull_meV_per_atom": 49, "magnetic_order": "none"}, "notes_on_the_results": {"notes": ["The remaining notes are on the crystal's structure and ground state.", "The crystal lies 49 meV per atom above another structure of this formula, one from the Materials Project in space group P4/ncc."]}, "run_times": {"this_property": ["Our DFT code, r²SCAN single point with Bader charges (16 atoms, 288 k-points): 44 s on 4 vCPUs (AMD EPYC)."]}}